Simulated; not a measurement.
{"formula": "NH4Cl", "space_group": "P-43m", "property": "the elastic constants, and the bulk, shear and Young's moduli, in HSE06+D3", "method": {"name": "small strains in HSE06, starting from the crystal as relaxed in HSE06+D3", "program": "dft", "run_in": "HSE06+D3", "as_run": ["The DFT code strained the relaxed crystal in HSE06+D3. Its stresses are corrected for a coarse k-mesh by runs of r²SCAN+rVV10."], "in_general": "The crystal is relaxed in HSE06, with D3 dispersion if its ground state is in HSE06+D3 or has layers, chains or molecules, and strained slightly along each independent direction, in its magnetic order. Each cell's atoms are relaxed on a coarse k-mesh, and r²SCAN's change of stress on a fine one corrects for that, except in magnetic, correlated or nearly gapless insulators. The moduli are Hill's means at 0 K. The DFT code relaxes the crystal and each strained cell's atoms, and gives the stresses. Our own scripts combine them and fit the constants.", "caveats": ["At room temperature it is cubic, with its NH₄ ions in two orientations at random. This is the cubic form that it takes when cold, in which they all have the same."]}, "notes": ["The DFT code strained the relaxed crystal in HSE06+D3. Its stresses are corrected for a coarse k-mesh by runs of r²SCAN+rVV10."], "structure": {"cell": {"a": 3.808}, "sites": [["N", "1a", 0, 0, 0], ["H", "4e", 0.1562, 0.1562, 0.1562], ["Cl", "1b", 0.5, 0.5, 0.5]], "relaxed_in": "HSE06+D3", "starting_structure": "a calculated one from the Materials Project"}, "values": {"bulk_modulus_in_HSE06+D3_in_GPa": 27, "shear_modulus_in_HSE06+D3_in_GPa": 15, "Young's_modulus_in_HSE06+D3_in_GPa": 37}, "notes_on_the_results": {"notes": ["Elastic constants in GPa (atoms relaxed under strains of about 1%): C₁₁ = 48.8, C₁₂ = 15.7, C₄₄ = 13.7.", "A polycrystal, by Hill's mean: bulk modulus 26.8 GPa, shear modulus 14.8 GPa, Young's modulus 37.5 GPa, Poisson's ratio 0.27.", "Held at the hybrid's lattice and not its own, and with its atoms relaxed, r²SCAN+rVV10 gives a bulk modulus of 27.8 GPa and a shear modulus of 15.4 GPa."]}, "run_times": {"this_calculation": ["r²SCAN+rVV10 relaxation in a fixed cell for the elastic constants, 3 runs (6 atoms, 500 k-points): from 5 s (3 steps) to 11 s (5 steps) on 4 vCPUs (Intel Xeon), summing to 27 s.", "HSE06+D3 relaxation in a fixed cell for the elastic constants, 2 runs (6 atoms, 54 k-points): 5 s (4 steps) and 5 s (2 steps) on 16 vCPUs (AMD EPYC).", "r²SCAN+rVV10 single point for the elastic constants, 4 runs (6 atoms): from 4 s (54 k-points) to 6 s (500 k-points) on 4 vCPUs (Intel Xeon), summing to 19 s.", "Together these used 5.7 vCPU-minutes."]}}